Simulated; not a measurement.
{"formula": "TbPdSn", "space_group": "Pnma", "property": "orbital make-up of the electronic states", "method": {"name": "r²SCAN, with Löwdin's projections of the states", "program": "our DFT code", "known_error": "In our tests on 61 crystals, our DFT code and VASP agreed within 0.05 eV on a centre and 1 point on a share nine times in ten, but another choice of orbitals often changes a share by 10 to 60% of itself, and typically moves a centre by 0.1 eV, or by 0.3 for an early metal's d and 0.7 for a metal's p."}, "notes": ["Our DFT code projects the states on free atoms' orbitals, made orthogonal by Löwdin's method, and our own script averages over energy, so counts and shares are approximate.", "A shell's centre is the mean energy of the middle 80% of its filled states, over all its element's atoms, and its marks are the means around their 10% and 90% points. Its count includes its share of the bonds, so a formally empty shell has one too.", "Energies are from the Fermi level, and states are counted down to −12 eV, or −17 for Tb 5d, Sn 5s and Sn 5p. A shell may have gaps between its marks, so its centre is a mean and needn't be a level. Weight in a distant band can pull a mark far out, and the centre too.", "Densities of states are of both spins, and are converged to about 5%, except beside narrow peaks and in dips. Those at the Fermi level are averaged over about 0.1 eV, so beside a steep edge they take in its tail.", "The rest of the states lies in shells that aren't named, such as most elements' outer s, or in no orbital, as between the atoms. Most metals' empty p shells aren't projected on, so their neighbours' counts and shares take in part of that weight.", "The d shell of Tb is wide enough to take in part of the neighbours' states, so its weight in the filled states and at the Fermi level can be too high.", "These states are calculated without spin–orbit coupling, which would split Sn 5p.", "The remaining notes are on the crystal's structure and ground state.", "A real form can lie above another if it is made at high pressure or temperature. DFT can also misrank two forms, as r²SCAN puts rutile above anatase, and hcp Co above bcc.", "Tb is calculated as trivalent, with its 4f electrons held in the core, so their moment and levels are left out. Its PAW file is pslibrary's, regenerated with an added f projector that was set by agreement with VASP.", "The ground state's values with spin–orbit coupling are our DFT code's without it, plus the changes that VASP finds in r²SCAN, since our DFT code can't add it with our PAW files that hold 4f electrons in the core."], "structure": {"cell": {"a": 7.237, "b": 4.624, "c": 7.926}, "sites": [["Tb", "4c", 0.0097, 0.25, 0.2069], ["Pd", "4c", 0.2975, 0.25, 0.9166], ["Sn", "4c", 0.195, 0.25, 0.588]], "relaxed_in": "r²SCAN", "starting_structure": "a calculated one from the Materials Project"}, "values": {"filled_shells": {"Tb 5d": {"electrons_per_atom": 2.0, "centre_eV": -2.32, "lower_mark_eV": -6.4, "upper_mark_eV": -0.3}, "Pd 4d": {"electrons_per_atom": 9.3, "centre_eV": -3.33, "lower_mark_eV": -4.3, "upper_mark_eV": -2.1}, "Sn 5s": {"electrons_per_atom": 1.3, "centre_eV": -7.79, "lower_mark_eV": -8.8, "upper_mark_eV": -3.5}, "Sn 5p": {"electrons_per_atom": 3.0, "centre_eV": -2.58, "lower_mark_eV": -4.7, "upper_mark_eV": -0.5}}, "states_at_the_fermi_level_per_eV_per_atom": 0.45, "mean_states_per_eV_per_atom_in_ranges_from_the_fermi_level": {"−1.5 to 0 eV": 0.62, "−0.3 to 0 eV": 0.55, "0 to 0.3 eV": 0.39, "0 to 1.5 eV": 0.48}, "shares_at_the_fermi_level_percent": {"Tb 5d": 43, "Sn 5p": 33, "Pd 4d": 16, "Sn 5s": 2, "the rest": 6}, "states_at_the_fermi_level_per_eV_per_atom_of_its_element": {"Tb 5d": 0.58, "Pd 4d": 0.22, "Sn 5s": 0.023, "Sn 5p": 0.45}}, "ground_state": {"method": "r²SCAN", "program": "our DFT code", "energy_above_hull_meV_per_atom": 7, "magnetic_order_without_4f_moments": "none"}, "notes_on_the_results": {"notes": ["Within 1.5 eV of the Fermi level the density of states, per eV and atom and averaged over about 0.1 eV, is highest (0.87) at +0.90 eV. It stays above half of that from +0.68 to +1.33 eV. Within 1.5 eV of the Fermi level it is lowest (0.30) at +0.45 eV.", "The remaining notes are on the crystal's structure and ground state.", "The crystal lies 7 meV per atom above another structure of this formula, one built by analogy with a form of TbPtSn, in space group P-62m."]}, "run_times": {"this_property": ["Our DFT code, r²SCAN single point with density of states (12 atoms, 200 k-points, 1,134-point k-mesh for the density of states): 35 s on 16 vCPUs (AMD EPYC)."]}}